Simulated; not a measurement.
{"reaction": "SBr → S + Br", "what": "Loss of Br from sulfur monobromide as a radical, in the gas", "about": "Each species is calculated as one uncharged molecule in vacuum, in its lowest form found, whatever its form in a real solid, liquid or vapour. Molecules are chosen to fill series, and some have never been made.", "series": ["Loss of Br from MBr as a radical, in the gas", "Loss of X from SX as a radical, in the gas"], "method": {"program": "The DFT code, in Gaussian basis sets, with all electrons and scalar relativity (X2C).", "structures": "Shapes, conformers and spins were searched with the learned potential OrbMol-v2. The lowest few of each spin were then relaxed in PBE0-D3(BJ), which also gave the harmonic vibrations. That used x2c-TZVPPall on C and H, and the energies' basis on other atoms.", "energies": "Single points on those structures, each with a search for lower electronic states, in x2c-TZVPPall (quadruple zeta from K on) with added diffuse functions, and with no counterpoise correction. Open shells are unrestricted, and so is a singlet where that lowers it. Each species has the spin that is lowest in ωB97M-V, which is the main method. ωB97M(2) is a double hybrid.", "CCSD(T)": "On restricted Hartree–Fock orbitals, in x2c-TZVPPall, plus MP2's change on going to x2c-QZVPPall with added diffuse functions. Hf to Hg instead have cc-pwCVTZ-PP and cc-pwCVQZ-PP, with core potentials. The valence is correlated, with any shells just under it, and the rest is frozen. It isn't extrapolated to a complete basis.", "thermal_terms": "An ideal gas at 1 bar, of rigid rotors with PBE0-D3(BJ)'s unscaled harmonic vibrations. The entropy of modes under about 100 cm⁻¹ is damped by Grimme's formula. Only one conformer counts, so entropies and free energies of floppy molecules are rough. All the methods share these terms, and the spin–orbit shift.", "charges_and_bond_orders": "Intrinsic charges and spin populations come from the DFT code's own form of intrinsic atomic orbitals, and bond orders are Wiberg–Mayer indices in similar orbitals.", "spin_orbit_coupling": "Only degenerate radicals' first-order lowering is counted, from their PBE0 orbitals, or for a free atom from the DFT code's built-in PBE atom."}, "check_against_measurements": "This reaction counts as unchecked, as the check had too few cases like it. On 36 measured main-group bond enthalpies (nearly all to H, halogens or alkyls, and none of them to Ga or In), ωB97M-V is off by a mean of 10 kJ/mol (3.1%), and passes the marks that were set beforehand.", "check_of_the_search": "Of 139 random reactions that were searched again, with 2.5 times the effort and other random starts, 0 of 263 species and 2 of 32 saddles came out over 4 kJ/mol lower. The largest fall in a barrier was 41 kJ/mol (13%). The reaction enthalpies moved by a mean of 0.1 kJ/mol (0.04%). That leaves out 1 whose repeat hadn't ended.", "products_less_reactants": {"enthalpy_at_298_K_kJ_per_mol": {"ωB97M-V": 241.3, "PBE0-D3(BJ)": 255.0, "r²SCAN-D4": 259.4, "ωB97M(2)": 238.1, "CCSD(T)": 229.8}, "agreement": "The 5 values agree on its sign. They span 30 kJ/mol, or 12% of ωB97M-V's.", "its_parts_kJ_per_mol": {"ωB97M-V electronic energy": 253.5, "spin–orbit shift": -12.8, "PBE0-D3(BJ) zero-point energy": -2.8, "heating to 298 K": 3.4}, "PBE0-D3(BJ)_entropy_at_298_K_J_per_mol_K": 98, "ωB97M-V_Gibbs_energy_at_1_bar_kJ_per_mol": {"298 K": 212, "500 K": 192, "700 K": 172}, "D3(BJ)_dispersion's_part_of_PBE0's_value_kJ_per_mol": 3.2}, "the_broken_bond_in_PBE0-D3(BJ)": {"ligand": "Br", "distances_Å": {"S–Br": 2.119}, "bond_order": 1.28, "relaxed_force_constant_N_per_m": 303, "ligand's_intrinsic_charge_e": 0.05, "ligand's_Bader_charge_e": -0.03, "electronic_energy_to_part_the_unrelaxed_fragments_kJ_per_mol": 267, "their_relaxation_afterwards_kJ_per_mol": {"the rest": 0, "the ligand": 0}}, "ceilings_on_the_rate": {"method": "A rough ceiling, as no path was searched: the equilibrium constant, times the rate at which the two products would rejoin if every collision of hard spheres 5 Å across did so, and at most kT/h. A barrier to rejoining, a change of spin or the need to line up makes the real rate lower, perhaps by powers of ten. It's the forward rate alone, in the high-pressure limit, so a small molecule at a reactor's pressure can be far slower, and a surface far faster. The rates aren't checked against measurements, and an error of 10 kJ/mol changes one 8-fold at 300 °C. The methods share their entropies, whose error can be tenfold too, and isn't in the spread.", "200 °C": {"log10_of_the_rate_per_s": {"ωB97M-V": -11.6, "PBE0-D3(BJ)": -13.1, "r²SCAN-D4": -13.6, "ωB97M(2)": -11.2, "CCSD(T)": -10.3}, "spread_across_methods_in_powers_of_ten": 3.3, "in_ωB97M-V": {"set_by": "the products' parting", "ΔH_kJ_per_mol": 242, "log10_of_the_prefactor_of_exp(−ΔH/RT)_per_s": 15.1}}, "300 °C": {"log10_of_the_rate_per_s": {"ωB97M-V": -7.0, "PBE0-D3(BJ)": -8.2, "r²SCAN-D4": -8.6, "ωB97M(2)": -6.7, "CCSD(T)": -5.9}, "spread_across_methods_in_powers_of_ten": 2.7, "in_ωB97M-V": {"set_by": "the products' parting", "ΔH_kJ_per_mol": 243, "log10_of_the_prefactor_of_exp(−ΔH/RT)_per_s": 15.1}}, "400 °C": {"log10_of_the_rate_per_s": {"ωB97M-V": -3.7, "PBE0-D3(BJ)": -4.8, "r²SCAN-D4": -5.1, "ωB97M(2)": -3.5, "CCSD(T)": -2.8}, "spread_across_methods_in_powers_of_ten": 2.3, "in_ωB97M-V": {"set_by": "the products' parting", "ΔH_kJ_per_mol": 243, "log10_of_the_prefactor_of_exp(−ΔH/RT)_per_s": 15.1}}}, "species": [{"species": "SBr", "name": "sulfur monobromide", "formula": "BrS", "spin": "doublet", "⟨S²⟩_in_ωB97M-V": 0.754, "starts_relaxed": {"by the learned potential": 8, "by DFT, until clearly higher": 1}, "in_PBE0-D3(BJ)": {"bonds_to_the_centre": [{"ligand": "Br", "count": 1, "distances_Å": {"S–Br": 2.119}, "bond_order": 1.28, "relaxed_force_constant_N_per_m": 303, "ligand's_intrinsic_charge_e": 0.05}], "centre's_charge_e": {"intrinsic": -0.05, "Bader": 0.03}, "centre's_intrinsic_spin_population": 0.84, "dipole_moment_D": 0.44, "highest_filled_level_eV": -6.92, "orbital_gap_eV": 2.47, "zero_point_energy_kJ_per_mol": 2.8, "entropy_at_298_K_J_per_mol_K": 245, "strongest_harmonic_infrared_bands_[cm⁻¹,km/mol]": [[474, 10]], "atoms_Å": "S 0.000 0.000 0.000; Br -0.169 0.482 2.057"}}, {"species": "S", "name": "sulfur atom", "formula": "S", "spin": "triplet", "⟨S²⟩_in_ωB97M-V": 2.003, "spins_tried": ["singlet", "triplet"], "electronic_energies_of_other_low_spins_over_this_one_kJ_per_mol": {"broken-symmetry singlet (a mixture of spins, with ⟨S²⟩ = 1.01 in ωB97M-V)": {"ωB97M-V": 44.8, "PBE0-D3(BJ)": 38.7, "r²SCAN-D4": 33.2, "ωB97M(2)": 51.6}}, "in_PBE0-D3(BJ)": {"centre's_intrinsic_spin_population": 2.0, "dipole_moment_D": 0.0, "highest_filled_level_eV": -7.4, "orbital_gap_eV": 3.05, "zero_point_energy_kJ_per_mol": 0.0, "entropy_at_298_K_J_per_mol_K": 168, "atoms_Å": "S 0.000 0.000 0.000"}}, {"species": "Br", "name": "bromine atom", "formula": "Br", "smiles": "[Br]", "spin": "doublet", "⟨S²⟩_in_ωB97M-V": 0.752}], "run_times": ["search over shapes, conformers and spins, with the learned potential OrbMol-v2 (2 atoms): 8 s on 4 vCPUs (AMD EPYC).", "PBE0-D3(BJ) relaxations and vibrations, in the DFT code, 3 runs (1 to 2 atoms): 7 to 39 s each on 4 vCPUs (AMD EPYC, Intel Xeon).", "single points in four functionals, with PBE0's charges and bond orders, in the DFT code, 4 runs (1 to 2 atoms): 11 to 24 s each on 4 vCPUs (AMD EPYC, Intel Xeon).", "CCSD(T) in a triple-zeta basis, and MP2 in a quadruple-zeta one, in the DFT code, 3 runs (1 to 2 atoms): 4 to 13 s each on 4 vCPUs (AMD EPYC).", "PBE0-D3(BJ) single points of the two unrelaxed fragments, in the DFT code (1 atoms): 5 s on 4 vCPUs (AMD EPYC)."]}